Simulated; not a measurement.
{"formula": "Sr2FeSnO6", "space_group": "Fm-3m", "property": "magnetocrystalline anisotropy and orbital moments", "method": {"name": "r²SCAN with spin–orbit coupling, by second variation with a local stand-in for r²SCAN's exchange–correlation kernel in the spins' response", "program": "dft", "known_error": "On 20 ferromagnetic metals in our tests, given their measured structures and orders, it had the measured easy direction for 15 and the anisotropy constant within a factor of two for 10, but another order can reverse its sign."}, "notes": ["The finest k-mesh has 343 points, with 78 empty bands and a smearing of 0.1 eV.", "By its cubic symmetry the crystal has no anisotropy of second order.", "The remaining notes are on the crystal's structure and ground state.", "r²SCAN+U can choose the wrong magnetic order, or give one to a crystal that really has none."], "caution": "The crystal's structure or ground state is in some doubt; see the notes after the results.", "structure": {"cell": {"a": 7.924}, "sites": [["Sr", "8c", 0.25, 0.25, 0.25], ["Fe", "4a", 0, 0, 0], ["Sn", "4b", 0.5, 0.5, 0.5], ["O", "24e", 0.2439, 0, 0]], "relaxed_in": "r²SCAN+U (U = 2.5 eV on Fe)", "starting_structure": "a calculated one from the Alexandria database"}, "values": {"anisotropy_constant_MJ_per_m3": null}, "ground_state": {"method": "r²SCAN+U", "program": "dft", "energy_above_hull_meV_per_atom": 61, "magnetic_order": "ferromagnetic"}, "notes_on_the_results": {"notes": ["None of the figures below is given as a value, since it is an oxide or a halide that comes out as a metal, which is often false and then spoils the anisotropy.", "Spin–orbit coupling is added to the collinear state by second variation. In r²SCAN the spin moments within atomic spheres are Fe 3.32, O 0.05 μB. This calculation leaves out the U, so its moments and gap differ from the ground state's. The net spin moment gives μ₀M = 0.37 T.", "Orbital moments within atomic spheres, in second variation, with the spins along a, and positive where parallel to the atom's spin: Fe 0.006 μB.", "The remaining notes are on the crystal's structure and ground state.", "Another structure of this formula, one from the Materials Project in space group Cmmm, lies 20 meV per atom below the crystal.", "The Fe ions lie on a symmetry axis and, by a rough count from the net moment, may have their d level partly filled, and no run started from a Jahn–Teller distortion that alternates from ion to ion. So r²SCAN+U could have missed a gap that needs such a distortion, or an order of the orbitals or charges.", "The crystal comes out as a metal with its U, which suits insulators: a U favours moments, and an order of charges or orbitals that would open a gap can be missed."]}, "run_times": {"this_property": ["r²SCAN single point with force-theorem magnetic anisotropy (10 atoms, 7×7×7 k-mesh, spin-polarised): 42 s on 4 vCPUs (Intel Xeon)."]}}